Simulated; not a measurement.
{"formula": "Tl2Co3F8", "space_group": "C2/m", "property": "orbital make-up of the electronic states", "method": {"name": "r²SCAN+U+rVV10 (U = 2.3 eV on Co), with Löwdin's projections of the states", "program": "our DFT code", "known_error": "In our tests on eleven compounds of Cr to Ni, VASP's U, which acts on other orbitals than our DFT code's, gave the d states 1 to 9 points more of the valence edge, in one made the lowest empty state another band's, and moved the d states' centre up by up to 0.4 eV and the anion's p down by up to 0.6 in the five where those were compared, while another choice of orbitals often changes a share by 10 to 60% of itself."}, "notes": ["Our DFT code projects the states on free atoms' orbitals, made orthogonal by Löwdin's method, and our own script averages over energy, so counts and shares are approximate.", "A shell's centre is the mean energy of the middle 80% of its filled states, over all its element's atoms, and its marks are the means around their 10% and 90% points. Its count includes its share of the bonds, so a formally empty shell has one too.", "What a shell has below the lowest energy that is counted, as in the 2s bands of N, O and F, is left out, so its count can be short.", "Energies are from the valence-band top, and states are counted down to −12 eV, or −17 for Tl 6s. A shell may have gaps between its marks, so its centre is a mean and needn't be a level. Weight in a distant band can pull a mark far out, and the centre too.", "The U lowers the filled states of the shell that it acts on and raises the empty ones, so these figures depend on its size.", "The shares of the highest filled and the lowest empty state are means over any states that are degenerate with them. Those within 0.3 eV can differ, since a flatter band nearby can outweigh that state.", "The rest of the states lies in shells that aren't named, such as most elements' outer s, or in no orbital, as between the atoms. Most metals' empty p shells aren't projected on, so their neighbours' counts and shares take in part of that weight.", "These states are calculated without spin–orbit coupling, which would split Tl 6p.", "The remaining notes are on the crystal's structure and ground state.", "In our tests on five chlorides and bromides, the gap in r²SCAN with a U was up to 1.5 eV too narrow. We have tested no fluoride, whose gap may be several eV too narrow.", "With spin–orbit coupling a gap in r²SCAN+U+rVV10 is usually too narrow, so it needn't be nearer the real one than the gap without.", "r²SCAN+U+rVV10 can choose the wrong magnetic order, or give one to a crystal that really has none."], "caution": "The crystal's structure or ground state is in some doubt; see the notes after the results.", "structure": {"cell": {"a": 13.104, "b": 6.248, "c": 5.404, "beta": 108.46}, "sites": [["Tl", "4i", 0.2851, 0, 0.8302], ["Co", "2a", 0, 0, 0], ["Co", "4h", 0, 0.2548, 0.5], ["F", "4i", 0.0833, 0, 0.4005], ["F", "4i", 0.4057, 0, 0.5446], ["F", "8j", 0.0831, 0.2294, 0.884]], "relaxed_in": "r²SCAN+U+rVV10 (U = 2.3 eV on Co)", "starting_structure": "a calculated one from the Alexandria database"}, "values": {"filled_shells": {"Tl 6s": {"electrons_per_atom": 1.9, "centre_eV": -2.82, "lower_mark_eV": -5.9, "upper_mark_eV": -0.9}, "Tl 6p": {"electrons_per_atom": 0.4, "centre_eV": -3.9, "lower_mark_eV": -5.9, "upper_mark_eV": -1.3}, "Co 3d": {"electrons_per_atom": 7.1, "centre_eV": -2.4, "lower_mark_eV": -5.6, "upper_mark_eV": -0.4}, "F 2p": {"electrons_per_atom": 5.7, "centre_eV": -4.2, "lower_mark_eV": -5.8, "upper_mark_eV": -2.0}}, "shares_within_0.3_eV_of_the_valence_band_top_percent": {"Co 3d": 80, "F 2p": 16, "Tl 6s": 3, "Tl 6p": 1, "the rest": 1}, "shares_within_0.3_eV_of_the_conduction_band_bottom_percent": {"Co 3d": 54, "Tl 6p": 38, "F 2p": 4, "the rest": 4}, "shares_of_the_highest_filled_state_percent": {"Co 3d": 63, "F 2p": 25, "Tl 6s": 10, "Tl 6p": 2, "the rest": 1}, "shares_of_the_lowest_empty_state_percent": {"Tl 6p": 75, "Co 3d": 12, "F 2p": 5, "the rest": 7}, "other_spins_edge_below_the_valence_band_top_eV": 0.65, "other_spins_edge_above_the_conduction_band_bottom_eV": 0.15, "top_and_bottom_have_opposite_spins": false}, "ground_state": {"method": "r²SCAN+U+rVV10", "program": "our DFT code", "energy_above_hull_meV_per_atom": 62, "magnetic_order": "ferromagnetic", "kind_of_order_is_decided_in_this_method": false}, "notes_on_the_results": {"notes": ["The remaining notes are on the crystal's structure and ground state.", "The magnetic order is undecided, since the lowest states are too close to rank with confidence.", "The gap depends on the order: in r²SCAN+U+rVV10 and on the same k-points, another state, with opposed spins and no net moment, has a gap that is 0.15 eV wider.", "The electrons with a U may settle in several states, and this is the lowest that a search found in this cell."]}, "run_times": {"this_property": ["Our DFT code, r²SCAN+U+rVV10 single point with density of states (13 atoms, 5×5×5 k-mesh, 1,100-point k-mesh for the density of states, spin-polarised): 72 s on 16 vCPUs (AMD EPYC)."]}}